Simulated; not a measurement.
{"subject": "Diffusion of one Al adatom on Ni(111) under 3% of biaxial compression", "series": ["Adatoms on Ni(111) under 3% of biaxial compression, in which the adatom changes", "Al adatoms on Ni(111), under strain, in which the biaxial strain changes"], "substrate": "The cell has Ni₆₄ and one adatom, in 9.75 × 9.75 Å at 60°, and is 22.0 Å high. It was cut from the fcc crystal (a = 3.554 Å in RPBE), with close-packed rows along x, and its lowest 32 atoms are held. In RPBE the slab's moments of over 0.3 μB are all parallel. The clean slab was relaxed in each semilocal method, also from one random shake, which found nothing lower by over 0.02 eV. No other reconstruction was tried, whatever the real face does.", "method": {"RPBE": "Plane-wave PAW in the DFT code, with a cutoff of 420 eV (the middle of a smooth one), 3 × 3 k-points centred on Γ, Gaussian smearing of 0.15 eV extrapolated to zero, and a dipole correction. Spin is collinear, with a free moment. Each site and saddle is converged to 0.03 eV/Å on DFT's own forces, and each saddle's DFT curvature along its path is negative or nearly zero, unless a doubt says otherwise. Forces had an SCF tolerance of 1e-6 eV an atom, which is looser than the default. Each energy had the default, and the program's search for lower electronic states. In a magnetic slab that search keeps the order of the slab's moments.", "r²SCAN+rVV10": "Converged in the same way at its own lattice constant (-2.5%), with a cutoff of 510 eV. Its points began at RPBE's, and it had no search of its own for other sites or paths.", "search": "The learned potential PET-OMat-S v1.0.0, corrected to this case's 11 RPBE points, proposed the structures. From 6 unlike places it found 2 sites and traced 1 path between sites, and 4 exchanges with one surface atom, of which DFT followed the lowest if it came within about 0.6 eV of the hops. Every energy here is DFT's, but which sites a saddle joins, and the stability of each point in other directions, rest on that corrected potential. An exchange that DFT didn't follow can still end far below the adatom's lowest site.", "left_out": "The energies have no zero-point or thermal part, and no spin–orbit coupling. The cell is neutral, and the surface has no defects but those named."}, "known_errors": ["No measurement on a strained, capped, alloyed or partly covered metal was compared. Against 87 measured barriers on flat faces, mostly of metals, r²SCAN+rVV10's median error is 26% (0.08 eV), more often too high than too low, which misses our mark of 20%. Between cases that share an adatom or a substrate and differ by over 0.1 eV, it has the right order in 169 of 186 pairs, with a mean error of 47% of the mean difference. The measurements have errors too, and those of different laboratories sometimes differ severalfold. On the 67 that all three have, the median errors are 25% in r²SCAN+rVV10, 26% in PBEsol and 19% in RPBE.", "Against 26 measured adsorption energies of metal atoms, nearly all on metals, r²SCAN+rVV10's median error is 26% (0.53 eV; always guessing the measured median gives 15%), and it binds too strongly in 21. That misses our mark of 10%.", "A harder search from other starts, begun on another potential, was made for 24 random cases of this sort. It changed none of 31 barriers by over 0.03 eV, and 2 more had a value in only one of the searches. Rearranged structures are only met by chance, and it met one over 0.1 eV below the usual search's lowest in 1 of those cases. In one its lowest site was 1.6 eV (20%) higher.", "In 15 random cases on flat metals, two more layers with a finer k-mesh and more vacuum changed barriers by a mean of 0.01 eV (2% of their mean size) and at most 0.03 eV, and adsorption energies by a mean of 0.04 eV (1% or less of their mean size) and at most 0.14 eV. In 1 case the larger cell gave no barrier. In one more the two cells' lowest sites were unlike structures, 2.8 eV apart.", "In 11 random cases on flat metals, a wider cell changed barriers by a mean of 0.01 eV (3% of their mean size) and at most 0.07 eV, and adsorption energies by a mean of 0.04 eV (1% of their mean size) and at most 0.11 eV. In one more the two cells' lowest sites were unlike structures, 1.1 eV apart."], "meanings": "An adsorption energy is from the clean slab and the free atom, and is negative where the atom binds. A barrier for hopping is the highest saddle on the lowest route that was found from the adatom's lowest site to a copy of it, less that site's energy. A structure counts as rearranged, and not as a site, if an atom of the slab has left its place, or if the adatom lies over 2 Å below where it would touch the slab from above (by covalent radii).", "energies_eV": {"barrier for hopping, in the easiest direction": {"RPBE": 0.045, "r²SCAN+rVV10": 0.06}, "adsorption energy": {"RPBE": -3.456, "r²SCAN+rVV10": -4.057}}, "rates_per_second": {"about": "At 25, 100, 250 and 400 °C, for crossing one copy of that saddle from the site that its barrier counts from, by transition-state theory with no tunnelling or recrossing. Every method takes RPBE's prefactors, which treat the adatom alone, on a held slab, as a quantum harmonic oscillator. The prefactors haven't been checked against measurements, and an error of 0.1 eV in a barrier changes a rate 49-fold at 25 °C and 5.6-fold at 400 °C.", "hopping, in the easiest direction": {"prefactor": "2.7e12, 2.7e12, 2.7e12, 2.7e12 (from vibrations of 3.6, 3.6 and 8.1 THz at the site, and 4.8 and 8.2 THz across the saddle)", "RPBE": "4.6e11, 6.6e11, 9.8e11, 1.2e12", "r²SCAN+rVV10": "2.6e11, 4.1e11, 7.0e11, 9.4e11"}}, "routes_in_RPBE": {"barrier for hopping, in the easiest direction": "Routes of this height span the whole plane. On the corrected potential one of them has 2 moves, of 1.4 and 1.4 Å, and advances by (1.2, 2.1) Å."}, "sites_and_saddles_in_RPBE": {"lowest site": {"place": "an hcp hollow (above an atom of the second layer)", "nearest_neighbours_A": "3 Ni at 2.37", "height_over_the_clean_slab's_outermost_atom_A": 1.89, "most_displaced_atom_of_the_slab": "Ni, by 0.03 Å", "adatom's_Bader_charge_e": 0.99, "adatom's_Hirshfeld_moment_muB_along_the_top_layer's": -0.12, "change_in_the_work_function_eV": -0.44, "atoms_around_the_adatom_A": "Al 0.00 0.00 0.00; Ni 1.24 0.71 -1.88; Ni -1.25 0.71 -1.88; Ni 0.00 -1.44 -1.88; Ni 0.00 2.81 -1.87; Ni 2.44 -1.41 -1.87; Ni -2.44 -1.41 -1.88; Ni 0.00 -0.01 -3.97; Ni 2.44 2.81 -1.90; Ni -2.44 2.81 -1.90; Ni 3.66 0.70 -1.90; Ni -3.66 0.70 -1.90; Ni 1.22 -3.53 -1.90; Ni -1.22 -3.53 -1.90"}, "saddle of the hop": {"energy_over_the_lowest_site_eV": 0.045, "place": "a bridge", "nearest_neighbours_A": "2 Ni at 2.31, 1 Ni at 2.74, 1 Ni at 2.75", "height_over_the_clean_slab's_outermost_atom_A": 1.89, "most_displaced_atom_of_the_slab": "Ni, by 0.10 Å", "adatom's_Bader_charge_e": 0.95, "adatom's_Hirshfeld_moment_muB_along_the_top_layer's": -0.13, "change_in_the_work_function_eV": -0.43, "adatom's_rough_share_of_the_motion_along_the_path": 0.97, "atoms_around_the_adatom_A": "Al 0.00 0.00 0.00; Ni -1.27 0.00 -1.94; Ni 1.27 0.00 -1.94; Ni 0.00 2.08 -1.79; Ni 0.00 -2.09 -1.79; Ni -2.45 -2.12 -1.89; Ni -2.45 2.12 -1.88; Ni 2.45 -2.12 -1.89; Ni 2.45 2.12 -1.88; Ni 0.00 -0.71 -3.97; Ni -3.67 0.00 -1.90; Ni 3.67 0.00 -1.90"}, "other site 1": {"energy_over_the_lowest_site_eV": 0.0, "place": "an fcc hollow (above no atom of the second layer)", "nearest_neighbours_A": "3 Ni at 2.37", "height_over_the_clean_slab's_outermost_atom_A": 1.91, "most_displaced_atom_of_the_slab": "Ni, by 0.03 Å", "adatom's_Bader_charge_e": 0.98, "adatom's_Hirshfeld_moment_muB_along_the_top_layer's": -0.13, "change_in_the_work_function_eV": -0.43, "atoms_around_the_adatom_A": "Al 0.00 0.00 0.00; Ni 0.00 1.43 -1.90; Ni -1.24 -0.71 -1.90; Ni 1.24 -0.71 -1.90; Ni -2.44 1.41 -1.89; Ni 2.44 1.41 -1.89; Ni 0.00 -2.82 -1.89; Ni -1.22 3.52 -1.92; Ni 1.22 3.52 -1.92; Ni -3.66 -0.71 -1.92; Ni 3.66 -0.71 -1.92; Ni -2.44 -2.82 -1.92; Ni 2.44 -2.82 -1.92"}}, "clean_surface": {"work_function_eV": {"RPBE": 4.99, "r²SCAN+rVV10": 5.09}, "top_layer's_d_band_centre_from_the_Fermi_level_eV": {"RPBE": {"Ni": -1.49}}, "largest_Hirshfeld_moment_of_an_atom_muB": {"RPBE": 0.68, "r²SCAN+rVV10": 0.79}}, "free_atom": {"moment_muB": {"RPBE": 1.0, "r²SCAN+rVV10": 1.0}}, "run_times": ["r²SCAN+rVV10 relaxation of a bulk metal in the DFT code (1 atoms): 9 s on 8 vCPUs (AMD EPYC).", "r²SCAN+rVV10 relaxation of a clean slab (64 atoms): 324 s on 16 vCPUs (AMD EPYC).", "RPBE relaxation of a bulk metal in the DFT code (1 atoms): 8 s on 8 vCPUs (AMD EPYC).", "RPBE relaxation of a clean slab, 2 runs (64 atoms): 49 to 892 s each on 16 vCPUs (Intel Xeon 6975P-C).", "search for sites and paths on the learned potential PET-OMat-S v1.0.0 (65 atoms): 87 s on 8 vCPUs (Intel Xeon).", "RPBE single points that steer the search in the DFT code, 3 runs (65 atoms): 14 to 15 s each on one H100.", "search for sites and paths on the learned potential PET-OMat-S v1.0.0, corrected to the DFT points so far, 2 runs (65 atoms): 82 to 207 s each on 8 vCPUs (AMD EPYC, Intel Xeon).", "RPBE points that settle a minimum, and its search for lower states, in the DFT code, 2 runs (65 atoms): 27 to 42 s each on one H100.", "RPBE points that settle a saddle, and its search for lower states, in the DFT code (65 atoms): 44 s on one H100.", "RPBE single point of a clean slab, with the search for lower states, in the DFT code (64 atoms): 245 s on 16 vCPUs (AMD EPYC 9755).", "RPBE states of a free atom in the DFT code (1 atoms): 41 s on 8 vCPUs (AMD EPYC).", "RPBE single points for the adatom's vibrations in the DFT code, 2 runs (65 atoms): 30 s each on one H100.", "r²SCAN+rVV10 single point of a clean slab, with the search for lower states, in the DFT code (64 atoms): 583 s on 16 vCPUs (AMD EPYC 9755).", "r²SCAN+rVV10 states of a free atom in the DFT code (1 atoms): 249 s on 8 vCPUs (AMD EPYC).", "r²SCAN+rVV10 points that settle a minimum, and its search for lower states, in the DFT code, 2 runs (65 atoms): 35 to 37 s each on one H100.", "r²SCAN+rVV10 points that settle a saddle, and its search for lower states, in the DFT code (65 atoms): 46 s on one H100."]}